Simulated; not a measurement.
{"subject": "a clean grain boundary", "material": "Ir (fcc)", "boundary": "Σ33 (225)[1-10] symmetric tilt boundary", "method": "Plane-wave PAW DFT in our DFT code, at 0 K, without vibrations or spin–orbit coupling. The cell is a periodic bicrystal of 76 atoms, with two equivalent boundaries about 13 Å apart. r²SCAN relaxed its atoms (to 0.01 eV/Å, from a shaken start in place of the program's test for saddles) and its third vector, with the other two held at r²SCAN's bulk lattice. The boundary's energy is the bicrystal's excess over the perfect crystal, on the same k-points in the plane. The work of separation is the energy to part one boundary into two faces in the same repeat, so it has no plastic work and no larger reconstruction. The faces are as the cut leaves them, and may keep part of the boundary. r²SCAN relaxed the faces on a coarser mesh, and their energy is on the bicrystal's. The values in PBEsol and RPBE are single points on r²SCAN's structures, scaled evenly to each method's own bulk volume. The bicrystal's mesh has 88 k-points, a Gaussian smearing of 0.15 eV is extrapolated to none, and the smooth cutoff's middle is 570 eV in r²SCAN, 450 eV in PBEsol and 450 eV in RPBE. The search for lower electronic states was on for these energies.", "search": "Potentials only proposed the structures. 1,830 trials, many with annealing, varied the grains' slide and the boundary's number of atoms, in repeats of up to 2 coincidence cells. Most ran on the learned potential NEP89, and the learned potential PET-MAD ranked the best. The first two searches, which were independent, ended on the same energy. r²SCAN relaxed 4 candidates, and this is the lowest that ended soundly, or the simplest within 0.003 J/m² plus 0.7% of it. The cut is the weakest that the potential found among 74 flat and wavy ones, with the two weakest compared in r²SCAN.", "lab_check": "This sort missed its lab check, of clean boundaries in metals. The median of three of our higher-energy boundaries stood for a polycrystal. The energies were measured hot, and ours are at 0 K. Works of separation are unchecked.", "our_tests": "These are of samples from all our crystals. Of 62 boundaries searched again, about three times as long and from other seeds, 4 fell by 3 to 5% in energy and no other by over 1%. In 30, grains 1.7 times as thick changed the energy by 1.3% on average (at most 6.5%), and the excess volume by 0.03 Å (10% of its mean). Relaxing 13 again, with no symmetry and the program's own tolerances and test for saddles, left 12 within 0.5%, while one grain of the other transformed. On six, VASP's r²SCAN was within 3% of our DFT code's in the work of separation, and in the energy within 4%, or 0.003 J/m² for a twin of 0.02.", "geometry": {"relation": "The upper grain is the lower one turned by 180° about the boundary's normal.", "disorientation_deg": 59.0, "lower_grain's_directions": {"x": "[1-10]", "y": "[55-4]"}, "r²SCAN_lattice_constants_A": [3.845, 3.845, 3.845], "in_series": ["symmetric tilt about [1-10], at 59.0° (the tilt angle, which is 0° on (001))"]}, "boundary_energy_J_m2": {"r²SCAN": 1.268, "PBEsol": 1.388, "RPBE": 1.167}, "work_of_separation_J_m2": {"r²SCAN": 4.95, "PBEsol": 5.24, "RPBE": 4.04}, "agreement": "The methods agree on the sign of the boundary's energy, and span 17% of r²SCAN's value. The methods agree on the sign of the work of separation, and span 24% of r²SCAN's value.", "r²SCAN_form": {"about": "A bond joins atoms within 3.28 Å. An atom is disturbed if its nearest shells, of twelve or more atoms, lie, as a root mean square, over a tenth of the shortest bond from their places in either grain. A hole's radius is the distance from its middle to the nearest nucleus. Counts are for one boundary.", "excess_volume_A3_per_A2": 0.24, "repeat_in_coincidence_cells": 1, "repeat's_area_A2": 42.5, "the_boundary's_plane_is": "a glide plane", "disturbed_atoms_per_nm2": 33.0, "net_bonds_missing_per_nm2": 23.5, "bonds_cut_in_separation_per_nm2": 37.7, "shortest_distances_A": {"bicrystal": {"Ir–Ir": 2.49}, "bulk": {"Ir–Ir": 2.72}}, "roomiest_hole's_radius_A": {"bicrystal": 2.16, "bulk": 1.92}}, "r²SCAN_sites": {"about": "The 7 most disturbed of the boundary's unlike sites, and then the bulk's.", "columns": ["element", "height_over_the_boundary_A", "in_each_repeat", "bonds", "shortest_bond_A", "mean_bond_A", "voronoi_volume_A3", "bader_charge_e"], "rows": [["Ir", 1.88, 2, 11, 2.68, 2.77, 15.6, 0.02], ["Ir", 1.38, 2, 10, 2.49, 2.67, 14.6, -0.02], ["Ir", 0.66, 2, 11, 2.65, 2.74, 15.1, 0.0], ["Ir", 2.35, 2, 11, 2.65, 2.69, 14.5, -0.02], ["Ir", 0.73, 2, 9, 2.49, 2.66, 15.4, 0.02], ["Ir", 3.27, 2, 11, 2.68, 2.71, 15.0, -0.03], ["Ir", 0.26, 2, 11, 2.68, 2.72, 14.9, -0.03], ["Ir", "bulk", null, 12, 2.72, 2.72, 14.2, 0.0]]}, "r²SCAN_other_forms": [{"repeat_in_coincidence_cells": 1, "boundary_energy_J_m2": 1.361, "excess_volume_A3_per_A2": 0.24}, {"repeat_in_coincidence_cells": 1, "boundary_energy_J_m2": 1.409, "excess_volume_A3_per_A2": 0.2}], "r²SCAN_structure": {"about": "The relaxed bicrystal, in Cartesian Å. One boundary lies at z = 12.96, and the other at about 0.", "cell": [[2.719, 0.0, 0.0], [0.0, 15.618, 0.0], [0.0, 0.0, 25.918]], "atoms": ["Ir 2.04 14.34 0.26", "Ir 0.68 8.67 0.66", "Ir 0.68 3.19 0.73", "Ir 0.68 12.32 1.38", "Ir 2.04 1.10 1.63", "Ir 0.68 5.67 1.88", "Ir 2.04 10.20 2.35", "Ir 0.68 14.65 2.67", "Ir 2.04 3.55 2.95", "Ir 0.68 8.03 3.27", "Ir 2.04 12.53 3.66", "Ir 0.68 1.42 4.00", "Ir 2.04 5.92 4.23", "Ir 0.68 10.41 4.67", "Ir 2.04 14.92 5.01", "Ir 0.68 3.79 5.30", "Ir 2.04 8.27 5.61", "Ir 0.68 12.79 5.99", "Ir 2.04 1.67 6.35", "Ir 0.68 6.13 6.61", "Ir 2.04 10.64 6.97", "Ir 0.68 15.16 7.35", "Ir 2.04 4.02 7.66", "Ir 0.68 8.50 7.95", "Ir 2.04 13.02 8.29", "Ir 0.68 1.89 8.73", "Ir 2.04 6.38 8.96", "Ir 0.68 10.89 9.29", "Ir 2.04 15.39 9.69", "Ir 0.68 4.26 10.01", "Ir 2.04 8.78 10.29", "Ir 0.68 13.23 10.61", "Ir 2.04 2.14 11.08", "Ir 0.68 6.71 11.33", "Ir 2.04 11.11 11.58", "Ir 2.04 4.62 12.23", "Ir 2.04 14.76 12.30", "Ir 0.68 9.08 12.70", "Ir 0.68 1.27 13.21", "Ir 2.04 6.95 13.62", "Ir 2.04 12.43 13.69", "Ir 2.04 3.30 14.34", "Ir 0.68 14.52 14.59", "Ir 2.04 9.95 14.84", "Ir 0.68 5.42 15.31", "Ir 2.04 0.97 15.63", "Ir 0.68 12.07 15.91", "Ir 2.04 7.58 16.23", "Ir 0.68 3.08 16.62", "Ir 2.04 14.19 16.96", "Ir 0.68 9.70 17.19", "Ir 2.04 5.21 17.63", "Ir 0.68 0.69 17.97", "Ir 2.04 11.83 18.26", "Ir 0.68 7.35 18.57", "Ir 2.04 2.83 18.95", "Ir 0.68 13.94 19.31", "Ir 2.04 9.48 19.57", "Ir 0.68 4.98 19.93", "Ir 2.04 0.46 20.30", "Ir 0.68 11.60 20.62", "Ir 2.04 7.12 20.91", "Ir 0.68 2.60 21.25", "Ir 2.04 13.73 21.69", "Ir 0.68 9.23 21.91", "Ir 2.04 4.73 22.25", "Ir 0.68 0.23 22.65", "Ir 2.04 11.36 22.97", "Ir 0.68 6.84 23.25", "Ir 2.04 2.39 23.57", "Ir 0.68 13.48 24.03", "Ir 2.04 8.91 24.29", "Ir 0.68 4.51 24.54", "Ir 0.68 11.00 25.19", "Ir 0.68 0.86 25.25", "Ir 2.04 6.54 25.66"]}, "run_times": ["search for the boundary's low forms, on the learned potential NEP89 (in LAMMPS) and the learned potential PET-MAD, 2 runs: 653 to 829 s each on 16 vCPUs (AMD EPYC).", "r²SCAN relaxation of the bulk, in our DFT code (1 atoms): 14 s on 16 vCPUs (AMD EPYC).", "r²SCAN relaxation of one form of the boundary, with single points of it and of the perfect crystal, in our DFT code, 4 runs (76 to 82 atoms): 344 to 821 s each on 16 vCPUs (AMD EPYC, Intel Xeon).", "r²SCAN single points of the bicrystal and the perfect crystal, in our DFT code (39 atoms): 2,114 s on 16 vCPUs (AMD EPYC).", "search for the weakest cut, on the learned potential PET-MAD (76 atoms): 137 s on 16 vCPUs (AMD EPYC).", "r²SCAN relaxation and single point of the cleaved cell, in our DFT code, 2 runs (76 atoms): 2,484 to 3,086 s each on 16 vCPUs (AMD EPYC).", "PBEsol relaxation of the bulk, in our DFT code (1 atoms): 16 s on 16 vCPUs (AMD EPYC).", "PBEsol single points of the bicrystal and the perfect crystal, in our DFT code (39 atoms): 801 s on 16 vCPUs (AMD EPYC).", "PBEsol single point of the cleaved cell, in our DFT code (76 atoms): 739 s on 16 vCPUs (AMD EPYC).", "RPBE relaxation of the bulk, in our DFT code (1 atoms): 12 s on 16 vCPUs (AMD EPYC).", "RPBE single points of the bicrystal and the perfect crystal, in our DFT code (39 atoms): 815 s on 16 vCPUs (AMD EPYC).", "RPBE single point of the cleaved cell, in our DFT code (76 atoms): 630 s on 16 vCPUs (AMD EPYC).", "r²SCAN single points of the bicrystal and the perfect crystal, in our DFT code, in which at least one calculation stopped for want of memory, 2 runs: 1,297 to 1,399 s each on 16 vCPUs (Intel Xeon).", "r²SCAN single points of the bicrystal and the perfect crystal, in our DFT code, 2 runs (76 to 82 atoms): 1,644 to 2,139 s each on 32 vCPUs (AMD EPYC)."]}